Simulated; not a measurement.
{"material": "amorphous SiO₂/largely crystalline HfO₂ with an oxide layer of Gd, at 10.9×10¹⁴ cations/cm²", "family": "thinner and thicker dipole layers between amorphous silica and largely crystalline hafnia", "design": {"dopant": "Gd", "codopant": null, "share": 50, "cations": 12}, "added_cations_1e14_per_cm2": {"Gd": 10.88}, "method": "Learned potentials made this structure. NEP89 quenched the two films, and PET-MAD relaxed them, and then, with every mass set to 25 u, melted the middle of the stack at 5000 K, held it at 3200 K for 4.5 ps, cooled it to 1400 K in 9 ps and then to 100 K, and relaxed it. r²SCAN in VASP at 420 eV (PAW, Γ point, dipole correction) then relaxed it for up to 12 steps, towards 0.12 eV/Å. Atoms tagged 0 stayed where the potentials put them, and those tagged 2 moved as one body. A threshold shift is the vacuum step of a blank, which is the same stack with a layer of HfO₂, less this stack's. The learned potential is poor for open 4f shells, so it melted Y in place of Gd, and only the DFT relaxation tells the two apart. There Gd is trivalent, with its 4f electrons held in the core, so their levels are left out of the gap. Our DFT code has no PAW file of Eu, Gd or Yb with 4f in the core, so VASP calculated these cells. The undoped ones are our DFT code's. The blank's layer has as many cations as this one. What HSE06 adds to the blank is taken from a blank with eight. No cell was tested for whether bonds still join the silica to the hafnia.", "check_against_measurements": "At this dose the method failed its check. With La, Al and Y, mean shifts from the blank were 0.37 V off, where predicting no shift gives 0.29, though the three came out in the measured order. From the stack with no layer, which wasn't the check's zero, they were 0.20 V off. The measured values were interpolated or scaled from other doses, and the other elements and quantities are unchecked at this one. Measured with Gd alone, in other stacks: about −0.35 V from a cap of unknown dose, though +0.11 V without the gate's silicon overlayer (Caraveo-Frescas et al., Applied Physics Letters, 2012).", "limits": "There is no silicon channel, gate metal or fixed charge, and the layer was put at the interface by hand. The potentials have no explicit long-range electrostatics. PET-MAD's energies favour large dipoles more than r²SCAN's do, so it probably exaggerates differences between layers. The slab's free faces can set its gap. The melt's height is fixed by an assumed volume for each oxide, which the added thickness mostly repeats.", "note": "This is one small glass. Its step scatters from glass to glass by 0.6 to 1.2 V, depending on the layer, so only the mean of many is a prediction. A state's shares are of its weight inside VASP's PAW spheres, and another division would give other shares.", "zero_of_the_shifts": "The blank only adds HfO₂ to HfO₂, which should shift nothing, yet its vacuum step lies 0.41 ± 0.05 V from that of the stack with no layer, for an unknown cause. So the zero of these shifts is unsure by about that much, and those from the blank were mostly more negative than the measured ones.", "threshold_shift_of_all_cells_V": {"mean": -0.701, "standard_error": 0.078, "cells": 128, "mean_from_the_stack_with_no_layer": -0.291}, "r2SCAN": {"vacuum_step_hafnia_less_silica_eV": -2.943, "slab_gap_eV": 2.964, "highest_filled_state_shares": {"O": 0.95, "Si": 0.01, "Hf": 0.0, "Gd": 0.04}, "lowest_empty_state_shares": {"O": 0.15, "Si": 0.0, "Hf": 0.84, "Gd": 0.01}, "threshold_shift_V": 0.397, "largest_force_left_eV_per_angstrom": 0.298, "dopants": {"Gd": {"effective_coordination_number": 5.14, "oxygen_bond_angstrom": 2.302, "share_of_its_oxygens_on_Si": 0.47, "share_of_its_oxygens_on_Hf": 0.42}}, "Si_O_Si_bridges": 40, "oxygens_on_one_Si": 16, "O_O_bonds": 0}, "structure_from_the_learned_potentials": {"cell_angstrom": [10.5, 10.5, 30.0], "elements": "O O Si O O O O Si Si O O Si O O O Si O O Si Si Si O O Si O O O Si O O Si Si O O O O O Si Si O O O Si Si O O Si O O Si O O O O O O O O O Si O Si Si O O O O Si Si O O Si Hf O O O Hf Hf O O O Hf O Hf O Hf Hf O O Hf Hf O O O O Hf O O O O Hf Hf O Hf Hf O O O O O O O O O Hf Hf Hf Hf O O O O O Hf O O Hf O O O O Hf O O O Hf Hf O O O Hf O O O O O Gd Gd Gd O O O O O Gd O Gd O Gd O Gd O Gd O O Gd O O O Gd Gd O Gd O", "tags": "100010111010110001101101111100110011101101010001000101011110010100001000112212121111212222222122211212122112112211121222122111111112122211221221111111111111111111111111111111", "positions_angstrom": [[2.097, 3.234, 14.265], [0.514, 7.755, 7.851], [7.578, 5.099, 5.89], [5.448, 2.96, 7.244], [3.979, 6.843, 13.68], [6.96, 9.418, 5.672], [6.058, 7.653, 12.547], [1.537, 2.056, 15.3], [2.602, 0.594, 9.271], [1.35, 4.02, 5.305], [1.064, 7.63, 11.607], [0.034, 3.964, 6.29], [1.247, 1.457, 9.355], [5.098, 1.074, 12.556], [3.249, 5.728, 5.535], [6.077, 6.374, 8.143], [7.47, 6.648, 5.316], [9.79, 6.383, 9.496], [10.26, 1.053, 9.883], [3.808, 7.034, 6.3], [8.006, 2.582, 10.908], [9.577, 2.373, 10.535], [5.039, 7.69, 5.471], [8.826, 3.935, 13.506], [2.009, 5.133, 12.112], [7.756, 9.186, 9.815], [7.298, 1.18, 10.544], [5.819, 4.578, 10.381], [6.71, 7.757, 7.576], [0.316, 5.029, 7.481], [6.808, 10.432, 9.6], [4.413, 0.002, 11.548], [4.504, 6.445, 7.673], [2.979, 3.756, 7.376], [8.742, 3.383, 15.029], [2.978, 0.38, 10.861], [7.993, 2.984, 12.494], [4.164, 3.02, 8.201], [2.088, 6.456, 11.082], [8.296, 2.059, 17.372], [4.05, 3.232, 5.053], [1.852, 6.057, 9.504], [5.555, 2.891, 5.637], [4.443, 7.681, 12.364], [9.461, 0.794, 8.484], [3.743, 1.508, 8.609], [9.966, 0.881, 6.954], [5.351, 10.081, 10.308], [0.534, 10.145, 6.641], [2.902, 4.169, 5.785], [2.411, 9.718, 8.381], [6.103, 6.057, 9.71], [6.595, 4.036, 5.125], [7.211, 3.745, 10.139], [0.008, 2.388, 6.677], [5.499, 2.804, 14.592], [7.358, 0.818, 14.071], [5.509, 4.756, 11.931], [3.628, 7.027, 11.123], [0.559, 6.25, 8.492], [9.084, 4.483, 5.724], [5.773, 1.282, 14.062], [1.488, 8.949, 7.295], [4.614, 3.828, 9.542], [8.576, 0.774, 6.144], [6.12, 1.372, 5.462], [6.996, 5.216, 7.425], [7.029, 0.372, 6.398], [1.33, 4.469, 13.436], [2.605, 8.134, 6.409], [6.599, 0.377, 8.023], [6.583, 7.89, 5.952], [5.657, 7.018, 16.975], [2.944, 10.486, 19.058], [6.393, 5.455, 24.939], [1.474, 0.207, 23.133], [4.02, 3.756, 20.766], [2.585, 8.954, 23.415], [4.494, 5.518, 16.038], [9.251, 3.705, 22.935], [2.809, 3.843, 19.087], [1.471, 5.48, 19.582], [3.962, 8.186, 16.73], [9.506, 3.615, 20.723], [3.951, 1.957, 24.904], [1.553, 8.88, 19.445], [10.498, 0.204, 24.521], [4.004, 0.208, 22.939], [9.199, 1.956, 24.895], [2.588, 1.957, 23.424], [7.835, 5.454, 23.412], [9.198, 5.46, 24.891], [6.394, 8.95, 24.94], [0.092, 1.827, 20.33], [1.142, 1.955, 24.947], [5.25, 0.201, 24.524], [4.001, 3.704, 22.94], [8.076, 8.955, 21.322], [2.762, 8.953, 21.244], [6.72, 3.702, 23.133], [6.716, 5.297, 19.666], [5.248, 7.202, 24.518], [0.281, 7.172, 19.139], [5.249, 3.703, 24.525], [7.837, 1.954, 23.417], [8.178, 0.008, 19.222], [2.736, 5.413, 21.244], [1.471, 3.705, 23.134], [5.697, 3.418, 19.711], [0.088, 9.072, 20.848], [9.248, 7.204, 22.928], [6.721, 0.203, 23.13], [0.083, 5.412, 21.033], [5.55, 1.822, 17.496], [7.005, 1.894, 18.879], [10.496, 3.705, 24.523], [6.726, 8.982, 19.652], [2.585, 5.456, 23.418], [1.141, 5.457, 24.941], [9.253, 0.208, 22.933], [8.15, 3.772, 19.273], [3.999, 7.202, 22.934], [6.394, 1.951, 24.944], [4.042, 0.082, 20.798], [8.142, 1.959, 21.231], [8.14, 7.416, 19.274], [9.356, 0.247, 20.823], [0.428, 9.87, 18.152], [5.17, 0.079, 15.012], [2.771, 7.143, 19.279], [3.217, 1.93, 21.224], [10.496, 7.204, 24.515], [6.682, 7.288, 15.309], [1.468, 7.205, 23.123], [3.951, 8.952, 24.89], [7.835, 8.953, 23.41], [4.16, 7.152, 20.79], [5.7, 0.413, 19.721], [6.719, 7.204, 23.122], [1.143, 8.951, 24.94], [9.442, 7.227, 20.812], [9.2, 8.955, 24.885], [3.949, 5.457, 24.895], [0.184, 4.051, 18.823], [3.936, 9.241, 12.492], [5.566, 7.064, 19.208], [4.505, 3.326, 16.384], [9.35, 8.117, 10.63], [1.371, 2.029, 18.455], [8.073, 5.515, 21.223], [5.257, 8.846, 21.043], [2.816, 1.753, 16.345], [1.13, 8.307, 14.61], [6.378, 8.995, 17.639], [5.964, 5.615, 13.791], [10.368, 10.26, 10.865], [9.845, 6.971, 14.476], [0.762, 0.895, 14.46], [7.228, 9.057, 14.045], [1.131, 5.585, 14.596], [4.584, 10.311, 17.061], [8.804, 9.399, 15.646], [9.279, 8.414, 17.505], [5.234, 5.446, 21.091], [6.82, 5.316, 17.61], [2.715, 7.029, 15.334], [10.373, 3.92, 12.999], [9.546, 6.445, 16.565], [8.268, 5.465, 13.566], [8.979, 4.3, 17.117], [0.812, 9.548, 12.896], [9.188, 8.532, 12.941], [9.058, 1.155, 15.544], [0.436, 2.512, 16.46]]}, "structure_after_r2SCAN": {"cell_angstrom": [10.5, 10.5, 30.0], "elements": "O O Si O O O O Si Si O O Si O O O Si O O Si Si Si O O Si O O O Si O O Si Si O O O O O Si Si O O O Si Si O O Si O O Si O O O O O O O O O Si O Si Si O O O O Si Si O O Si Hf O O O Hf Hf O O O Hf O Hf O Hf Hf O O Hf Hf O O O O Hf O O O O Hf Hf O Hf Hf O O O O O O O O O Hf Hf Hf Hf O O O O O Hf O O Hf O O O O Hf O O O Hf Hf O O O Hf O O O O O Gd Gd Gd O O O O O Gd O Gd O Gd O Gd O Gd O O Gd O O O Gd Gd O Gd O", "tags": "100010111010110001101101111100110011101101010001000101011110010100001000112212121111212222222122211212122112112211121222122111111112122211221221111111111111111111111111111111", "positions_angstrom": [[2.293, 3.181, 14.034], [0.514, 7.755, 7.851], [7.578, 5.099, 5.89], [5.448, 2.96, 7.244], [4.11, 6.738, 13.512], [6.96, 9.418, 5.672], [6.141, 7.606, 12.315], [1.781, 1.968, 15.032], [2.592, 0.603, 9.237], [1.35, 4.02, 5.305], [1.21, 7.566, 11.484], [0.034, 3.964, 6.29], [1.271, 1.511, 9.312], [5.07, 1.049, 12.442], [3.249, 5.728, 5.535], [6.077, 6.374, 8.143], [7.47, 6.648, 5.316], [9.845, 6.294, 9.545], [10.295, 1.091, 9.843], [3.808, 7.034, 6.3], [7.993, 2.572, 10.794], [9.572, 2.391, 10.466], [5.039, 7.69, 5.471], [8.951, 3.902, 13.308], [2.088, 5.04, 11.906], [7.746, 9.173, 9.792], [7.278, 1.161, 10.511], [5.826, 4.546, 10.3], [6.71, 7.757, 7.576], [0.316, 5.029, 7.481], [6.802, 10.412, 9.566], [4.411, -0.055, 11.467], [4.504, 6.445, 7.673], [2.979, 3.756, 7.376], [8.812, 3.317, 14.823], [2.934, 0.313, 10.844], [7.992, 3.015, 12.363], [4.164, 3.02, 8.201], [2.195, 6.382, 10.926], [8.65, 1.775, 17.174], [4.05, 3.232, 5.053], [1.934, 6.04, 9.361], [5.555, 2.891, 5.637], [4.54, 7.589, 12.197], [9.461, 0.794, 8.484], [3.743, 1.508, 8.609], [9.966, 0.881, 6.954], [5.327, 10.043, 10.225], [0.534, 10.145, 6.641], [2.902, 4.169, 5.785], [2.411, 9.718, 8.381], [6.115, 6.043, 9.702], [6.595, 4.036, 5.125], [7.197, 3.708, 9.998], [0.008, 2.388, 6.677], [5.598, 2.744, 14.462], [7.459, 0.792, 13.793], [5.5, 4.641, 11.846], [3.729, 6.952, 10.959], [0.559, 6.25, 8.492], [9.084, 4.483, 5.724], [5.876, 1.243, 13.884], [1.488, 8.949, 7.295], [4.578, 3.836, 9.527], [8.576, 0.774, 6.144], [6.12, 1.372, 5.462], [6.996, 5.216, 7.425], [7.029, 0.372, 6.398], [1.438, 4.364, 13.23], [2.605, 8.134, 6.409], [6.599, 0.377, 8.023], [6.583, 7.89, 5.952], [5.831, 6.879, 16.693], [3.058, 10.213, 18.723], [6.504, 5.191, 24.552], [1.585, -0.057, 22.746], [4.157, 3.512, 20.374], [2.696, 8.69, 23.028], [4.659, 5.415, 15.793], [9.362, 3.441, 22.548], [2.991, 3.684, 18.706], [1.592, 5.245, 19.253], [4.179, 8.049, 16.511], [9.627, 3.39, 20.376], [4.062, 1.693, 24.517], [1.639, 8.643, 19.162], [10.61, -0.061, 24.134], [4.115, -0.057, 22.552], [9.31, 1.692, 24.508], [2.699, 1.692, 23.037], [7.946, 5.19, 23.025], [9.309, 5.195, 24.504], [6.506, 8.686, 24.553], [0.209, 1.618, 20.097], [1.253, 1.691, 24.561], [5.361, -0.063, 24.138], [4.112, 3.44, 22.553], [8.188, 8.695, 20.97], [2.852, 8.707, 20.879], [6.831, 3.438, 22.746], [6.847, 5.089, 19.332], [5.359, 6.938, 24.131], [0.398, 6.958, 18.848], [5.36, 3.439, 24.138], [7.948, 1.69, 23.03], [8.296, -0.281, 18.917], [2.853, 5.166, 20.886], [1.582, 3.441, 22.747], [5.821, 3.178, 19.344], [0.194, 8.795, 20.575], [9.36, 6.939, 22.541], [6.832, -0.061, 22.743], [0.206, 5.172, 20.709], [5.89, 1.611, 17.171], [7.257, 1.646, 18.578], [10.607, 3.44, 24.136], [6.825, 8.725, 19.391], [2.696, 5.192, 23.031], [1.252, 5.193, 24.555], [9.364, -0.056, 22.546], [8.27, 3.581, 18.94], [4.11, 6.938, 22.547], [6.505, 1.687, 24.557], [4.155, -0.158, 20.422], [8.239, 1.687, 20.836], [8.19, 7.065, 19.016], [9.534, -0.005, 20.447], [0.48, 9.855, 18.07], [5.334, -0.031, 14.777], [2.869, 6.906, 18.918], [3.342, 1.686, 20.838], [10.607, 6.94, 24.128], [6.845, 7.196, 15.056], [1.579, 6.941, 22.736], [4.062, 8.688, 24.503], [7.946, 8.689, 23.023], [4.257, 6.904, 20.416], [5.798, 0.138, 19.338], [6.83, 6.94, 22.736], [1.254, 8.687, 24.553], [9.558, 6.954, 20.468], [9.311, 8.691, 24.498], [4.06, 5.193, 24.508], [0.317, 3.806, 18.553], [3.942, 9.144, 12.38], [5.664, 6.87, 18.895], [4.714, 3.262, 16.366], [9.446, 8.168, 10.494], [1.413, 1.706, 18.122], [8.194, 5.227, 20.902], [5.326, 8.607, 20.727], [3.021, 1.616, 16.108], [1.329, 8.284, 14.41], [6.675, 8.76, 17.364], [6.088, 5.422, 13.676], [10.474, 10.301, 10.812], [9.965, 7.026, 14.235], [1.049, 0.791, 14.186], [7.304, 8.99, 13.72], [1.194, 5.492, 14.37], [4.73, 10.181, 16.812], [8.939, 9.311, 15.355], [9.214, 8.396, 17.236], [5.338, 5.21, 20.713], [6.901, 5.08, 17.29], [2.817, 6.905, 15.158], [10.499, 3.724, 12.836], [9.617, 6.405, 16.35], [8.456, 5.438, 13.362], [9.166, 4.219, 16.808], [1.277, 9.533, 12.596], [9.252, 8.492, 12.719], [9.258, 1.062, 15.167], [0.625, 2.395, 16.138]]}, "run_times": ["melt and quench of 2 cells with the learned potential PET-MAD, 64 runs (174 atoms): 2,160 to 6,438 s each on 4 vCPUs (AMD EPYC, Intel Xeon).", "r²SCAN relaxation in VASP, 128 runs (174 atoms): 1,332 to 7,507 s each on 16 vCPUs (AMD EPYC, Intel Xeon).", "HSE06 single point in VASP, 4 runs (174 atoms): 1,498 to 1,744 s each on 16 vCPUs (AMD EPYC)."]}